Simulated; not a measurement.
{"formula": "Mn2TeSe3", "space_group": "Pm", "property": "electric field gradients and quadrupole couplings", "method": {"name": "r²SCAN+rVV10", "program": "dft", "known_error": "In our tests on 74 crystals, none a known magnet or with a U, 83 quadrupole couplings lay typically 10% from the measured ones, but small ones can be far off, and in four salts with nearly degenerate d orbitals Fe's Mössbauer splittings were mostly 1.6 to 3 times too large."}, "notes": ["The gradients are for atoms at rest. Vzz is the tensor's principal value of largest size. A coupling is the size of eQVzz/h, for the isotope's tabulated quadrupole moment Q (Stone, IAEA, INDC(NDS)-0833, 2021). A site's number counts its element's sites in the structure's order.", "Spin–orbit coupling is left out, which can move the gradients at and beside Te. In our tests it moved some heavy elements' by next to nothing, and Bi's in Bi₂Se₃ by over half.", "The gradients are those of the magnetic state, whose order, uneven filling of the orbitals or slight distortion can give a site a gradient or an asymmetry that the structure's symmetry forbids. Where it makes a site's atoms differ, the largest is given. An NQR line leaves out the hyperfine field of that order, which would split it.", "The remaining notes are on the crystal's structure and ground state.", "Without a U, r²SCAN+rVV10 can turn an insulating sulfide or selenide with moments into a metal, as r²SCAN did GaV₄S₈ in our tests, though most such metals had no gap in HSE06 either.", "r²SCAN+rVV10 can give a metal moments that are too large, or that the real one lacks, and can choose the wrong order.", "r²SCAN's large moments on Mn made several metals' volumes over 5% too large in our tests."], "caution": "Some of these results are doubtful; see the notes after them.", "structure": {"cell": {"a": 6.346, "b": 3.644, "c": 5.757, "beta": 89.88}, "sites": [["Mn", "1a", 0, 0, 0], ["Mn", "1b", 0.4793, 0.5, 0.0057], ["Te", "1a", 0.6567, 0, 0.7233], ["Se", "1a", 0.3244, 0, 0.2478], ["Se", "1b", 0.1588, 0.5, 0.7596], ["Se", "1b", 0.8201, 0.5, 0.2232]], "relaxed_in": "r²SCAN+rVV10", "starting_structure": "a calculated one from the Open Quantum Materials Database"}, "values": {"sites": {"Mn1": {"Vzz_1e21_V_per_m2": 0.47, "asymmetry": 0.45, "Vzz_axis": "at 52° to its shortest bond (to Se)", "isotope": "55Mn", "quadrupole_coupling_size_MHz": 3.78, "highest_NQR_line_MHz": 1.09}, "Mn2": {"Vzz_1e21_V_per_m2": -0.22, "asymmetry": 0.75, "Vzz_axis": "along a", "isotope": "55Mn", "quadrupole_coupling_size_MHz": 1.74, "highest_NQR_line_MHz": 0.478}, "Te": {"Vzz_1e21_V_per_m2": -4.5, "asymmetry": 0.28}, "Se1": {"Vzz_1e21_V_per_m2": 4.1, "asymmetry": 0.45}, "Se2": {"Vzz_1e21_V_per_m2": -1.39, "asymmetry": 0.89}, "Se3": {"Vzz_1e21_V_per_m2": 1.28, "asymmetry": 0.45}}}, "ground_state": {"method": "r²SCAN+rVV10", "program": "dft", "energy_above_hull_meV_per_atom": 42, "magnetic_order": "ferromagnetic"}, "notes_on_the_results": {"notes": ["At Mn2, a coarser mesh of k-points changes the gradient by 10%.", "By Löwdin's projections, Mn1's d orbitals hold 5.44 electrons, and dxy + dx²−y² − (dxz + dyz)/2 − dz² is +0.03, with z along the axis of Vzz; Mn2's d orbitals hold 5.47 electrons, and dxy + dx²−y² − (dxz + dyz)/2 − dz² is +0.02, with z along the axis of Vzz. These counts move charge from anions to cations, so they compare only between sites with like neighbours, and to about 0.03 electron. A positive imbalance makes Vzz more positive, but uneven p orbitals, which aren't counted, often outweigh it.", "At Te, Se1, Se2 and Se3, a coarser mesh of k-points may change the gradient by up to a quarter, or by 0.04 × 10²¹ V/m² where it is small.", "Where the asymmetry is near 1, Vzz's sign and axis say little."]}, "run_times": {"this_property": ["r²SCAN+rVV10 single point with electric field gradients, 2 runs (6 atoms, spin-polarised): 2.0 min (1,344 k-points) and 3.2 min (2,772 k-points) on 16 vCPUs (AMD EPYC).", "r²SCAN+rVV10 single point (6 atoms, 768 k-points, spin-polarised): 84 s on 16 vCPUs (AMD EPYC).", "Together these used 1.8 vCPU-hours."]}}